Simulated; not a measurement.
{"formula": "CaZn3O4", "space_group": "Cm", "property": "point defect", "of": {"defect": "interstitial H"}, "method": {"name": "HSE06 supercell at one k-point, with the atoms held where r²SCAN left them after a search in PBEsol, and corrected for its size", "program": "VASP 6.6.1, with our DFT code for the band gap and the permittivities, and pydefect 0.10.1 for the correction", "known_error": "Hydrogen's levels were 0.09 eV from measured ones on average in eight semiconductors, though in wide gaps it came out deep where a shallow state is also seen."}, "notes": ["Charges from +1 to −1 were calculated, in a supercell of 72 atoms whose images lie 10.1 Å apart. There, at one mean-value k-point, away from Γ, VASP relaxed twelve defect structures with PBEsol, and then, with r²SCAN, the best at each charge that the defect held. A relaxation stops, often at its first step in the second functional, once it is predicted to gain under 4 meV more in the first or 8 meV in the second, and that gain is counted. One that runs out of steps may have up to 50 meV left. The size correction (after Kumagai and Oba) uses a static permittivity of 8.8 to 9.5 by axis.", "Only its likeliest places were calculated, so a lower one may have been missed. Only the nearest neighbours are listed, so longer bonds may be left out.", "The remaining notes are on the crystal's structure and ground state.", "The gap of an oxide of Zn, Cd, In or tetravalent Sn in r²SCAN is often half the real one."], "caution": "Some of these results are doubtful; see the notes after them.", "values": {"host_band_gap_eV": 3.02, "stable_charges": [1, 0], "transition_levels": [{"charges": "+1/0", "above_valence_band_eV": 2.98, "below_conduction_band_eV": 0.04, "kind": "shallow donor"}]}, "structure": {"cell": {"a": 12.103, "b": 3.374, "c": 5.784, "beta": 117.89}, "sites": [["Ca", "2a", 0, 0, 0], ["Zn", "2a", 0.2402, 0, 0.8913], ["Zn", "2a", 0.5006, 0, 0.4877], ["Zn", "2a", 0.7557, 0, 0.4133], ["O", "2a", 0.0552, 0, 0.6887], ["O", "2a", 0.3087, 0, 0.2922], ["O", "2a", 0.5742, 0, 0.2545], ["O", "2a", 0.7935, 0, 0.7895]], "relaxed_in": "r²SCAN", "starting_structure": "a calculated one from the Alexandria database"}, "ground_state": {"method": "r²SCAN", "program": "our DFT code", "energy_above_hull_meV_per_atom": 100, "magnetic_order": "none"}, "notes_on_the_results": {"notes": ["VASP then ran HSE06 on three of the defect's structures and on the perfect cell, with the atoms held. Those are the states that were stable in r²SCAN or might become so, and the hybrid hasn't tested any other charge. The valence-band top is the perfect cell's highest level, moved by r²SCAN's step from its k-point to the true top, and the gap of 3.0 eV is HSE06's by our DFT code.", "As the Fermi level rises through the gap, the defect's charge goes from +1 to 0. (+1/0) is shallow: no deeper state of its electron was found, and a hydrogen-like model with a calculated band mass of 0.26 free-electron masses binds it by roughly 0.043 eV. No negative state was found to be stable in the gap (though the crossing (+1/−1) lies only 0.34 eV inside the conduction band).", "Counting from the valence-band top, the study from r²SCAN's energies, in the same gap, has (+1/0) shallow, about 0.043 eV from the conduction-band bottom by a hydrogen-like model.", "At a charge of +1, it has 1 O at 0.98 Å.", "In HSE06 some of the charge is in a band at a charge of 0, so that state is left out.", "These further numbers aren't settled. A state at a charge of 0 isn't counted, since some of the charge is in a band. If it is counted, then by HSE06's own states, at +1, 0 and −1, (+1/0) lies 0.32 eV inside the conduction band. The energy of so spread an electron depends on the cell. At its one k-point, the perfect crystal's lowest empty level lies 0.75 eV above the conduction-band bottom, and the electron gains up to 0.14 eV by exchange with itself.", "A shallow level's depth isn't the hybrid's own, since the model takes its mass and permittivity from the study in r²SCAN. HSE06 often makes so wide a gap too narrow, by a few tenths of an eV or, in the widest, by over 2 eV, so levels may lie further from one edge or both than is given, and one just inside the true gap may be missed.", "The remaining notes are on the crystal's structure and ground state.", "Learned potentials relaxed some other structures of this formula and put them higher, and DFT didn't calculate them, so one may still be lower."]}, "run_times": {"this_property": ["Our DFT code, r²SCAN single point (8 atoms, 96 k-points): 8 s on 4 vCPUs (AMD EPYC).", "Our DFT code, HSE06 single point with band energies (8 atoms, 108 k-points, bands at 1 k-point): 39 s on 16 vCPUs (AMD EPYC).", "Our DFT code, r²SCAN single point with band energies (8 atoms, 225 k-points, bands at 4 k-points): 11 s on 4 vCPUs (AMD EPYC).", "Our DFT code, r²SCAN DFPT Γ-point phonons, permittivity and Born charges with their ground state (8 atoms, 135 k-points, further k-points of its own for the field's response): 37 s on 16 vCPUs (AMD EPYC).", "pydefect, finite-size charge corrections, 14 runs: 2 to 4 s each on 4 vCPUs (Intel Xeon), summing to 31 s.", "Its runs, timed or not, include those on the perfect crystal, and the semilocal search for the defect's structures."]}}